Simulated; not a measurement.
{"formula": "ZrTi2InC", "space_group": "P4/mmm", "property": "Bader charges", "method": {"name": "r²SCAN, with Bader's analysis of the density", "program": "our DFT code", "known_error": "In our tests on over 100 crystals, our DFT code's and VASP's mean charges of an element differed by 0.01 e in the median, and by about 0.3 e at most, in perchlorates, where our DFT code's match a calculation with all the electrons."}, "notes": ["A Bader charge is not an oxidation state: in a salt it's usually smaller, and in an alloy it also counts how the atoms share the space.", "Our own script averages the atoms' charges, and gives any maximum of the density on a bond between two like atoms of a non-metal or metalloid to those atoms.", "Electrons between the atoms, as in an electride, count as an atom's unless the density has a maximum there."], "caution": "The crystal's structure or ground state is in some doubt; see the notes after the results.", "structure": {"cell": {"a": 4.25, "c": 4.585}, "sites": [["Zr", "1a", 0, 0, 0], ["Ti", "2e", 0, 0.5, 0.5], ["In", "1c", 0.5, 0.5, 0], ["C", "1b", 0, 0, 0.5]], "relaxed_in": "r²SCAN", "starting_structure": "a calculated one from the Alexandria database"}, "values": {"mean_charges_e": {"Zr": 1.4, "Ti": 1.25, "In": -1.53, "C": -2.36}, "mean_basin_volumes_Å3": {"Zr": 15.0, "Ti": 12.0, "In": 29.1, "C": 14.8}}, "ground_state": {"method": "r²SCAN", "program": "our DFT code", "energy_above_hull_meV_per_atom": 27, "magnetic_order": "ferromagnetic", "kind_of_order_is_decided_in_this_method": false}, "notes_on_the_results": {"notes": ["The remaining notes are on the crystal's structure and ground state.", "The magnetic order is undecided, since the lowest states are too close to rank with confidence. DFT often gives a metal weak moments that the real one lacks, so this one's may not be real."]}, "run_times": {"this_property": ["Our DFT code, r²SCAN single point with Bader charges (5 atoms, 1,024 k-points, spin-polarised): 34 s on 4 vCPUs (AMD EPYC)."]}}